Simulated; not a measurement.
{"formula": "Na3Sb", "space_group": "P6_3/mmc", "property": "an insulator's quasiparticle gap, as photoemission measures it", "method": {"name": "G₀W₀, starting from the crystal as relaxed in r²SCAN+rVV10", "program": "dft", "settings": {"start": "HSE06"}, "as_run": ["G₀W₀ from HSE06, by the DFT code, on the structure that r²SCAN+rVV10 relaxed in the DFT code, with the screening's full dependence on frequency and without spin–orbit coupling or phonons."], "by_quantity": ["band gap, least direct gap: G₀W₀ from HSE06"], "in_general": "One step of many-body perturbation theory corrects a starting functional's band edges for screened exchange and correlation. Excitons, phonons and spin–orbit coupling, which usually lower absorption edges, are left out. Started from r²SCAN it averaged 0.1 eV above 24 simple solids' measured gaps, and started from HSE06 0.3, scattering by 0.2. From r²SCAN, shallow filled d levels left gaps too narrow, by 1.4 eV in CuCl and 0.5 in ZnO, probably partly because our basis is incomplete. The DFT code calculates the quasiparticle levels. Our own scripts extrapolate them in plane waves and k-points, interpolate the corrections onto the crystal's denser bands, and for heavy atoms may estimate spin–orbit coupling from its effect in r²SCAN."}, "notes": ["G₀W₀ from HSE06, by the DFT code, on the structure that r²SCAN+rVV10 relaxed in the DFT code, with the screening's full dependence on frequency and without spin–orbit coupling or phonons."], "structure": {"cell": {"a": 5.305, "c": 9.436}, "sites": [["Na", "2b", 0, 0, 0.25], ["Na", "4f", "1/3", "2/3", 0.5832], ["Sb", "2c", "1/3", "2/3", 0.25]], "relaxed_in": "r²SCAN+rVV10", "starting_structure": "a measured one from the Crystallography Open Database"}, "values": {"band_gap_by_G₀W₀_from_HSE06_in_eV": 1.54, "least_direct_gap_by_G₀W₀_from_HSE06_in_eV": 1.54, "excess_of_the_least_direct_gap_over_the_band_gap_by_G₀W₀_from_HSE06_in_eV": 0}, "notes_on_the_results": {"notes": ["Band gap by G₀W₀: 1.54 eV, direct, at Γ.", "In HSE06, G₀W₀'s two edge states lie 1.04 eV apart. With bare exact exchange in place of HSE06's exchange and correlation they would lie 5.2 eV apart, so screening takes back 3.6 eV. The quasiparticles' weights Z are 0.74 at the top and 0.77 at the bottom.", "Convergence: 75 k-points, with the screening and the empty bands cut off at 100 eV, give an unconverged 1.45 eV. Extrapolating the mesh, from 32 and 75 points, changes that by +0.03 eV. Extrapolating the basis, by runs with harder PAW files and cutoffs of up to 260 eV on a coarser mesh, from r²SCAN, and by a remainder that is fitted to higher cutoffs in small cells, changes it by +0.05 eV. The numerical error is about ±0.06 eV, mostly from the basis.", "Spin–orbit coupling narrows r²SCAN's gap by 0.17 eV."], "on_the_method": {"caveats": ["The numerical error is about ±0.06 eV, mostly from the basis."], "uncertainty_of_the_calculation": {"band gap": "0.06 eV"}}}, "run_times": {"this_calculation": ["G₀W₀@HSE06 quasiparticle energies with their ground state (8 atoms, 32 k-points, 564 bands, 100 eV screening cutoff): 83 s on 4 vCPUs (Intel Xeon).", "G₀W₀@HSE06 quasiparticle energies with their ground state (8 atoms, 75 k-points, 564 bands, 100 eV screening cutoff): 29 s on 16 vCPUs (Intel Xeon).", "G₀W₀@r²SCAN quasiparticle energies with their ground state, 3 runs (8 atoms, 4 k-points): from 7 s (564 bands, 100 eV screening cutoff) to 22 s (1,155 bands, 165 eV screening cutoff) on 4 vCPUs (Intel Xeon), summing to 38 s.", "G₀W₀@r²SCAN quasiparticle energies with their ground state (8 atoms, 4 k-points, 2,237 bands, 260 eV screening cutoff): 28 s on 16 vCPUs (AMD EPYC).", "r²SCAN+rVV10 single point with band energies (8 atoms, 144 k-points, bands at 9 k-points): 6 s on 4 vCPUs (Intel Xeon).", "r²SCAN single point, 2 runs (8 atoms): 5 s (75 k-points) and 6 s (196 k-points) on 4 vCPUs (Intel Xeon).", "r²SCAN single point with band energies, 2 runs (8 atoms, 75 k-points): 4 s (bands at 3 k-points) and 7 s (bands at 48 k-points) on 4 vCPUs (Intel Xeon).", "r²SCAN+SOC single point with band energies (8 atoms, 75 k-points, with a search for the band edges over many further k-points): 6 s on 16 vCPUs (AMD EPYC).", "Together these used 27 vCPU-minutes."]}}